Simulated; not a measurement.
{"formula": "MnScO3", "space_group": "P6_3cm", "property": "lattice thermal conductivity", "of": {"temperature_K": 300}, "method": {"name": "the phonons' Boltzmann equation with three-phonon, four-phonon and isotope scattering but none by spins, and wave-like tunnelling between branches, on forces from r²SCAN+U", "program": "The DFT code, phono3py 4.13 and FourPhonon 1.3, with our own scripts for the force constants", "known_error": "In our test of r²SCAN near 300 K on 44 crystals that are bonded in three dimensions, it lay typically 13% above single crystals' measured values and 50% above polycrystals', and one in ten was off by a factor of 2. None of those was a metal or a magnet, or held hydrogen."}, "notes": ["The crystal is taken as perfectly ordered, and any mixing of its elements on one kind of site, as in a solid solution, would usually lower the conductivity, and greatly if their masses differ widely.", "The conductivity is a mean over directions, for the perfect lattice as it is at 0 K, whether or not that survives to this temperature.", "The force constants were fitted to the forces in 48 randomly displaced supercells, with Born charges found by perturbation theory with PBEsol+U, on the crystal as relaxed in that, with a U of 3.9 eV on Mn.", "The strongest bonds set the cubic forces' share, which says little of a loosely held atom.", "The carriers' medians are weighted by the heat that each mode carries, and that of the free path needn't be the product of the other two. These medians follow whichever modes still carry the heat, so more scattering can raise them.", "Branches are counted from the lowest at each wavevector.", "The phonons' mesh has 147 wavevectors, and a listed mode's share of the heat is that of all its equivalent wavevectors together. The modes nearest Γ also stand for the longer waves that the mesh misses, so their shares, and those of the lowest frequencies, depend on the mesh.", "Tunnelling between branches is in the conductivity, and is left out of the shares of the heat and of the medians.", "The grains' walls are taken to scatter every phonon. The values by axis within one grain have the bulk crystal's tunnelling.", "An element's sites are numbered in the order in which the structure lists them.", "The heat capacity and the diffusivity too are the vibrations' alone.", "Wavevectors q are in the reciprocal axes of the conventional cell.", "The remaining notes are on the crystal's structure and ground state.", "In our tests on oxides, the gap in r²SCAN with a U missed measured ones by 0.5 eV on average, and was about as often too wide as too narrow.", "r²SCAN+U can choose the wrong magnetic order, or give one to a crystal that really has none."], "values": {"conductivity_W_per_m_K": 9.0, "conductivity_by_axis_W_per_m_K": {"a": 7.4, "b": 7.4, "c": 12}, "isotopically_pure_conductivity_W_per_m_K": 9.0, "conductivity_in_100_nm_grains_W_per_m_K": 5.9, "conductivity_by_axis_within_one_100_nm_grain_W_per_m_K": {"a": 5.0, "b": 5.0, "c": 7.8}, "frequency_below_which_heat_is_carried_in_100_nm_grains_cm-1": {"50%": 110, "90%": 253}, "percent_of_heat_by_the_lowest_three_branches_in_100_nm_grains": 55, "lattice_thermal_diffusivity_mm2_per_s": 3.2, "isochoric_heat_capacity_MJ_per_m3_K": 2.84, "heat_carriers": {"median_free_path_nm": 50, "median_speed_km_per_s": 4.4, "median_lifetime_ps": 8.0, "percent_of_heat_capacity_that_carries_half_the_heat": 0.65}, "frequency_below_which_heat_is_carried_cm-1": {"50%": 87, "90%": 213}, "percent_of_heat_by_frequency_cm-1": {"0 to 50": 23, "50 to 100": 38, "100 to 150": 20, "150 to 200": 9, "200 to 250": 4, "250 to 300": 2, "over 300": 4}, "percent_of_heat_by_branch": {"1": 21, "2": 28, "3": 17, "4": 3, "5": 9, "6": 1, "7 to 90": 21}, "modes_that_carry_the_most_heat": [{"branch": 2, "at": "q = (1/7, 0, 0)", "equivalent_wavevectors": 6, "frequency_cm-1": 46, "speed_km_per_s": 4.8, "lifetime_ps": 44, "percent_of_heat": 10.5}, {"branch": 5, "at": "q = (1/7, 0, 1/3)", "equivalent_wavevectors": 12, "frequency_cm-1": 116, "speed_km_per_s": 7.9, "lifetime_ps": 6.4, "percent_of_heat": 8.0}, {"branch": 3, "at": "q = (1/7, 0, 0)", "equivalent_wavevectors": 6, "frequency_cm-1": 69, "speed_km_per_s": 7.1, "lifetime_ps": 13, "percent_of_heat": 6.8}, {"branch": 1, "at": "q = (1/7, 0, 1/3)", "equivalent_wavevectors": 12, "frequency_cm-1": 57, "speed_km_per_s": 4.4, "lifetime_ps": 16, "percent_of_heat": 6.4}, {"branch": 2, "at": "q = (0, 0, 1/3)", "equivalent_wavevectors": 2, "frequency_cm-1": 48, "speed_km_per_s": 4.8, "lifetime_ps": 43, "percent_of_heat": 4.5}, {"branch": 1, "at": "q = (0, 0, 1/3)", "equivalent_wavevectors": 2, "frequency_cm-1": 48, "speed_km_per_s": 4.8, "lifetime_ps": 43, "percent_of_heat": 4.5}, {"branch": 2, "at": "q = (1/7, 0, 1/3)", "equivalent_wavevectors": 12, "frequency_cm-1": 60, "speed_km_per_s": 4.2, "lifetime_ps": 12, "percent_of_heat": 4.2}, {"branch": 3, "at": "q = (0, 0, 1/3)", "equivalent_wavevectors": 2, "frequency_cm-1": 91, "speed_km_per_s": 8.8, "lifetime_ps": 9.9, "percent_of_heat": 3.5}], "heat_capacity_weighted_anharmonic_linewidth_percent_of_frequency": 2.0, "cubic_forces_at_classical_thermal_displacements_percent_of_harmonic": 15, "four_phonon_percent_of_heat_carrying_phonons_scattering": 3, "tunnelling_percent_of_conductivity": 9}, "structure": {"cell": {"a": 5.838, "c": 11.18}, "sites": [["Mn", "6c", 0.3331, 0, 0], ["Sc", "2a", 0, 0, 0.2247], ["Sc", "4b", "1/3", "2/3", 0.2703], ["O", "2a", 0, 0, 0.0319], ["O", "4b", "1/3", "2/3", 0.4736], ["O", "6c", 0.3017, 0, 0.832], ["O", "6c", 0.366, 0, 0.1671]], "relaxed_in": "r²SCAN+U (U = 1.7 eV on Mn)", "starting_structure": "a calculated one from the Materials Project"}, "ground_state": {"method": "r²SCAN+U", "program": "dft", "energy_above_hull_meV_per_atom": 0, "magnetic_order": "ferrimagnetic"}, "notes_on_the_results": {"notes": ["The forces are those of the ferrimagnetic state that was calculated, at 0 K. Its spins or orbitals then have less symmetry than the crystal, so the fit averages the force constants over their domains, and misses the harmonic forces by 1.0%. Heat that the spins carry is left out, and so is their scattering of phonons. That scattering would lower the lattice's part, above all where the spins are disordered. In our test at 300 K, MnF₂, MnO and MnTe, and NiO and Fe₂O₃ with a U, came out at 0.7 to 1.4 times their measured conductivities, but Cr₂O₃ at 3.4 times.", "The conductivity would be 3% higher without four-phonon scattering, and unchanged in the relaxation-time approximation.", "Our own correction for the longest sound waves, which phono3py's mesh samples poorly, gives 20% of the conductivity.", "Tunnelling isn't calculated again for the mean values without four-phonon scattering, with one isotope of each element and in grains, but is held at 0.76 W/(m K).", "By the fitted force constants, the lowest optical mode at Γ is 122 cm⁻¹, moving the atoms mostly perpendicular to c, with 53% of its kinetic energy on Sc (37% on Sc2 and 17% on Sc1), 25% on O (13% on O3) and 22% on Mn; and the lowest mode of the waves that double the cell, at A, is 72 cm⁻¹, moving the atoms mostly perpendicular to c, with 35% of its kinetic energy on Mn, 34% on Sc (23% on Sc2 and 11% on Sc1) and 31% on O (11% on O3 and 10% on O4).", "A separate calculation of its harmonic spectrum, by frozen waves, found no imaginary mode at its own wavevectors."]}, "run_times": {"this_property": ["Drawing of randomly displaced supercells: 3 s on 4 vCPUs (AMD EPYC).", "r²SCAN+U single point, 52 runs (spin-polarised): from 44 s (90 atoms, 2×2×2 k-mesh) to 6.2 min (150 atoms, 8 k-points) on 16 vCPUs, summing to 96 min.", "PBEsol+U single point, 2 runs (30 atoms, 32 k-points, spin-polarised): 36 to 37 s each on 4 vCPUs (AMD EPYC).", "PBEsol+U single point (30 atoms, 120 k-points, spin-polarised): 34 s on 16 vCPUs (AMD EPYC).", "PBEsol+U search for the lowest filling of the orbitals (30 atoms, 12 k-points, spin-polarised, light settings): 52 s on 4 vCPUs (AMD EPYC).", "PBEsol+U relaxation (30 atoms, 32 k-points, spin-polarised, 5 steps): 22 s on 16 vCPUs (AMD EPYC).", "PBEsol+U single point with band energies, 2 runs (30 atoms, 120 k-points, spin-polarised): 27 s (bands at 4 k-points) and 52 s (bands at 56 k-points) on 16 vCPUs (AMD EPYC).", "PBEsol+U DFPT permittivity and Born charges with their ground state (30 atoms, 81 k-points, 160-point k-mesh for the field's response in a reduced basis, spin-polarised): 5.6 min on 32 vCPUs (AMD EPYC).", "phono3py and FourPhonon, phonon Boltzmann transport with three-phonon scattering and randomly sampled four-phonon processes, after a fit of force constants to given forces (30 atoms, 147 three-phonon q-points): 6.3 min on 16 vCPUs (AMD EPYC).", "Together these used 31 vCPU-hours."]}}